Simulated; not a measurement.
{"property": "local vibrational modes of a defect", "host": "bulk 2H-MoS₂", "formula": "MoS2", "defect": "O on a site of S", "symbol": "O_S", "charge": "0", "space_group_of_the_host": "P6_3/mmc", "series": ["Local modes of an atom on a site of S in bulk 2H-MoS₂", "Local modes of O_S in bulk 2H-MoS₂, by charge", "Local modes of O_S(0) across hosts"], "method": "Every value is calculated by DFT, and not measured, in the plane-wave PAW program VASP 6.6.1, and is in the meta-GGA r²SCAN unless it's under another method's name. The cell has 72 sites, on the measured lattice (Physical Review B 65, 0921051, 2002), with one mean-value k-point, a cutoff of 500 eV and the PAW files Mo_sv_GW, O_GW_new and S_GW. Each run began with a rough one in PBEsol. The form and spin that it starts from were the lowest at this charge in HSE06, in a search of many sites, shapes and spins in our DFT code, on an earlier build, in which this charge is stable for some Fermi levels. That leaves out states whose carrier spreads into the host's bands. Such a search misses a lower form in about 4% of cases. r²SCAN relaxed that start, and moved the light atom (O#1) by ±0.02 Å along three axes. The other force constants began as the perfect supercell's in r²SCAN, with guessed springs for new bonds. Those that a local mode needs were then calculated, by further moves along it, until at least 95% of it lay along calculated moves. That analysis is by our own code. To compare methods, the screened hybrid HSE06 and the GGAs PBEsol and RPBE were each set to relax the defect in that cell, and to move it there along the highest of those modes, up to three (only the highest of a degenerate set), allowing for a small change in their shape. All keep that one lattice. Each method's own would change its values. There is no dispersion term, spin–orbit coupling, temperature or zero-point expansion of the lattice.", "lab_check": "For modes of heavier atoms, r²SCAN passed a check against 45 measured lines in semiconductors, with none in an oxide. It found no mode for one. Its harmonic values of the rest were 2.0% off on average and 9% at worst, and its changes between defects in one host were 8% off, with the right sign in 269 of the 270 that were over 3%. HSE06 was about 2% off, and PBEsol and RPBE 3 to 4% too low. Over both H and heavier atoms, 45 isotope shifts were 4.6% off. Most of the measured lines were read in abstracts, reviews and tables, and no mode in a gap of the host's bands was among them.", "known_error": "In 95 defects in oxides, nitrides and other crystals with wide gaps, a cell of about twice this size changed local modes by 0.5% on average and 2.6% at most, but for one that relaxed otherwise. A 2×2×2 k-mesh changed those of about 120 defects by 0.2% on average and 3% at most. Harder PAW files at 950 eV changed 115 defects' modes by 0.5% on average and 7% at most. Moving every atom changed three defects' by at most 0.2%. A mode near a band's edge can count as local in one cell and not in another, and one can be missed if it's weakly localised, above all in a gap, or if it lies mostly on a displaced neighbour. Under 1,000 cm⁻¹ HSE06's values, which come from its forces, are now and then rough. ", "definitions": "A local mode here lies outside the perfect crystal's phonon bands (over 1% above their top, or in a gap and 2.5% clear of them), and has at least 30% of its kinetic energy on the light atoms and their neighbours. The defect's other atoms may have modes of their own, which are given apart, and only where they were calculated and lie over 2% above the bands. The point group is that of the atoms within about 3 Å of the defect, to 0.05 Å. Modes that it makes degenerate are given as one, at their mean, since the cell's shape and its k-points can split them, and can lower the point group too. Wavenumbers are harmonic unless they're called anharmonic, and are for each element's commonest isotope. Whether a mode shows in infrared absorption or Raman scattering isn't calculated. A light atom's force constants and own wavenumbers are with every other atom held, along its three principal axes, and aren't lines of a spectrum. Its quartiles are those of the wavenumbers among which its kinetic energy along that axis is shared once all atoms move. Inside the host's bands these are rough, since they rest mostly on the perfect crystal's force constants, and are no sharp lines. A small v is a vacancy.", "structure_in_r²SCAN": {"shape": "One O lies 0.49 Å from a 3-fold site of S, with 3 Mo at 2.06 Å.", "point_group": "C3v", "atoms_Å": {"O#1": "0.000 0.000 0.000", "Mo#2": "1.520 0.877 1.085", "Mo#3": "-0.001 -1.755 1.086", "Mo#4": "-1.522 0.877 1.084"}, "largest_force_left_eV/Å": 0.006}, "electrons_in_r²SCAN": {"net_spin_μB": 0, "least_gap_within_one_spin_at_the_k_point_eV": 1.44, "energies_of_other_net_spins_above_it_unrelaxed_eV": {"2 μB": 1.38}}, "top_of_the_host's_phonon_bands_in_r²SCAN": "476 cm⁻¹, from the force constants of a perfect cell of 120 sites. Those lack the long-range field of the longest longitudinal optical waves, which may lie higher, or in a gap. Without that field a gap among the optical bands can also close, and a mode in it then isn't listed.", "local_modes": [{"r²SCAN_wavenumber_cm⁻¹": 555, "degeneracy": 1, "lies": "17% above the host's phonon bands", "shares_of_its_kinetic_energy": {"O#1": 0.83, "Mo#2": 0.03, "Mo#3": 0.03, "Mo#4": 0.03}, "moves_for_a_longest_of_1": {"O#1": "0.00 -0.01 -1.00", "Mo#2": "0.04 0.02 0.06", "Mo#3": "0.00 -0.05 0.06", "Mo#4": "-0.04 0.02 0.06"}, "changes_of_bonds_with_those_moves": {"O#1–Mo#2": 0.6, "O#1–Mo#4": 0.6, "O#1–Mo#3": 0.6}, "direction_of_O#1's_move": "0° from the c axis", "isotopes_in_r²SCAN": [{"change": "¹⁸O in place of ¹⁶O at O#1", "wavenumber_cm⁻¹": 529, "shift_cm⁻¹": -26.0}], "by_method_cm⁻¹": {"r²SCAN": 555, "HSE06": 567, "PBEsol": 542, "RPBE": 533}, "methods'_range_as_%_of_their_mean": 6.3}, {"r²SCAN_wavenumber_cm⁻¹": 487, "degeneracy": 2, "split_in_this_cell_into_cm⁻¹": [489, 486], "lies": "2% above the host's phonon bands, but so near them that the longest longitudinal optical waves, which the cell lacks, may reach it", "shares_of_its_kinetic_energy": {"O#1": 0.86, "Mo#3": 0.04, "Mo#4": 0.04, "Mo#2": 0.04}, "isotopes_in_r²SCAN": [{"change": "¹⁸O in place of ¹⁶O at O#1", "no_value": "It then mixes with other modes, or no longer counts as local."}], "by_method_cm⁻¹": {"r²SCAN": 489, "HSE06": 498, "PBEsol": 483, "RPBE": 472}, "methods'_range_as_%_of_their_mean": 5.3}, {"r²SCAN_wavenumber_cm⁻¹": 251, "degeneracy": 1, "lies": "in the gap between the host's phonon bands, from 241 to 287 cm⁻¹", "motion": "It's mostly a motion of other atoms, with under a tenth of its kinetic energy on O#1.", "shares_of_its_kinetic_energy": {"Mo#2": 0.2, "Mo#4": 0.19, "Mo#3": 0.16}, "moves_for_a_longest_of_1": {"O#1": "0.00 -0.02 0.61", "Mo#2": "0.90 0.42 0.03", "Mo#3": "-0.02 -0.91 0.04", "Mo#4": "-0.90 0.40 0.03"}, "changes_of_bonds_with_those_moves": {"O#1–Mo#2": 0.56, "O#1–Mo#4": 0.54, "O#1–Mo#3": 0.45}, "by_method_cm⁻¹": {"r²SCAN": 251, "HSE06": 256, "PBEsol": 245, "RPBE": 245}, "methods'_range_as_%_of_their_mean": 4.8}], "light_atoms_in_r²SCAN": [{"atom": "O#1", "neighbours_Å": {"Mo#2": 2.063, "Mo#4": 2.064, "Mo#3": 2.064}, "principal_axes": [{"axis": "0.00 0.01 1.00", "force_constant_eV/Å²": 16.1, "own_wavenumber_cm⁻¹": 523, "quartiles_cm⁻¹": [560, 560, 560]}, {"axis": "1.00 0.02 0.00", "force_constant_eV/Å²": 12.8, "own_wavenumber_cm⁻¹": 466, "quartiles_cm⁻¹": [490, 490, 490]}, {"axis": "-0.02 1.00 -0.01", "force_constant_eV/Å²": 12.6, "own_wavenumber_cm⁻¹": 464, "quartiles_cm⁻¹": [490, 490, 490]}]}], "bonds_by_method_Å": {"mean from O#1 to Mo#2, Mo#4 and Mo#3": {"r²SCAN": 2.064, "HSE06": 2.054, "PBEsol": 2.06, "RPBE": 2.08}}, "host_crystal": {"primitive_cell_Å": ["3.1690 0.0000 0.0000", "-1.5845 2.7444 0.0000", "0.0000 0.0000 12.3240"], "supercell_matrices": {"72 sites": [[2, 4, 0], [2, -2, 0], [-1, 0, -1]]}}, "run_times": ["r²SCAN relaxation, force constants and local modes, in VASP, in the small cell (72 atoms): 1,943 s on 16 vCPUs (AMD EPYC).", "HSE06 relaxation and displacements, in VASP, in the small cell (72 atoms): 4,582 s on 32 vCPUs (Intel Xeon).", "PBEsol relaxation and displacements, in VASP, in the small cell (72 atoms): 823 s on 16 vCPUs (AMD EPYC).", "RPBE relaxation and displacements, in VASP, in the small cell (72 atoms): 710 s on 16 vCPUs (Intel Xeon).", "r²SCAN single point at another spin, in VASP, in the small cell (72 atoms): 397 s on 16 vCPUs (Intel Xeon)."]}